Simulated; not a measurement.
{"property": "migration barrier of a dopant or an impurity", "host": "CdTe", "host_structure": "zinc-blende", "guest": "Br", "defect": "interstitial Br", "charge": -1, "unpaired_electrons": 0, "choice_of_charge": "A rough first look in r²SCAN tried the charges +1 and −1. This one was taken as the lowest of those over part of the gap. It needn't be the stable one at a given Fermi level.", "definition": "The highest point of the lowest path that was found on which the guest can travel without end in at least one direction, counted from the defect's lowest form (a form is a relaxed local minimum), at a fixed charge and spin. As for diffusion in equilibrium, the path needn't pass through that form, though a guest that starts there has to get out of it first. The guest may take a host atom's site while that atom stays beside it (within 3.3 Å for the lowest form, unless the path has a lower one, and about 4.7 Å on the way, or 0.3 Å more in the larger cell). It leaves out the energy to form the defect, and any trapping at others.", "method": "Plane-wave PAW DFT in our DFT code, on the host's r²SCAN lattice, with the supercell fixed and all atoms free. Forms were relaxed from many starts and joined by climbing-image elastic bands, in r²SCAN at 420 eV, in 64 sites with 2×2×2 k-points. The search then went on from its low forms and hops in 128 sites with one mean-value k-point. In all it took 41 relaxations and 12 bands in r²SCAN. r²SCAN's barrier is from single points on the deciding structures, at 520 eV with 2×2×2 k-points. HSE06's adds to each of those the change from r²SCAN to HSE06 in the 64-site cell, where both relaxed the forms and the bands. HSE06 had no search of its own. The barrier has no spin polarisation. Single points at 420 eV, with the searches' k-points, then tested the lowest form and the highest saddle against r²SCAN's triplet and, if that lay under 2.5 eV above, against a start with opposite spins. Warnings about magnetism can come from those. A charged cell has a uniform background, and no correction, which would nearly cancel in a barrier. There is no zero-point, thermal, spin–orbit or added dispersion term.", "known_errors": "Against measured barriers of interstitials, r²SCAN missed 13 in covalent semiconductors, mostly silicon, by 0.11 eV on average (at worst 0.75 too low); 5 of H, Li and He in TiO₂, SnO₂ and In₂O₃ by 0.42 eV on average (at worst 1.15 too low); and 10 loosely measured ones, most in nitrides, by 0.43 eV on average (at worst 1.15 too low). HSE06 did about as well. None was of a halogen or in HfO₂, ZrO₂ or Al₂O₃, and a measured barrier can include trapping or be along a harder direction. The search can miss a lower form or path. A second one, with other random starts and twice the effort, moved 3 of 97 barriers by over 0.1 eV. VASP, on the same structures, came within 0.02 eV of 18 r²SCAN barriers of closed-shell defects in hosts with a gap, on average, and 0.11 at worst.", "migration_barrier_eV": {"r2SCAN": 0.73, "HSE06": 0.74}, "r2SCAN_barrier_is_for_travel": "in all three dimensions", "directions": {"about": "These are r²SCAN's as relaxed, and those by extent count from form A. Directions and planes are in the conventional cell, and stand for their equivalents, which together may span more dimensions than one path does. All but the lowest had a lighter search, and so are upper bounds.", "r2SCAN_barriers_by_extent_of_travel_eV": {"in all three dimensions": 0.73}}, "path": {"about": "Structures and energies here are r²SCAN's as relaxed, before the final single points, and energies count from form A. A letter stands for all of a form's copies by symmetry, and a hop may be taken either way. Up to five of the lowest forms are listed, with those on the path. Other atoms than those named may lie well off their sites.", "forms": {"A": {"r2SCAN_energy_eV": 0.0, "is": "Br between the sites. Nearest to the guest are 4 Cd at 2.79 to 2.81 Å and 6 Te at 3.48 Å."}, "B": {"r2SCAN_energy_eV": 0.73, "is": "Br between the sites. Nearest to the guest are 3 Cd at 2.81 to 2.86 Å and 4 Te at 3.21 to 3.38 Å."}, "C": {"r2SCAN_energy_eV": 0.74, "is": "Br between the sites. Nearest to the guest are 6 Cd at 3.02 to 3.21 Å and 4 Te at 3.22 to 3.24 Å."}}, "hops": [{"hop": 1, "between": ["A", "A"], "largest_moves": "Br by 4.6 Å", "r2SCAN_energies_along_it_eV": [0.0, 0.47, 0.7, 0.73, 0.73, 0.35, 0.0], "is_the_highest": true}], "a_sequence_of_hops_that_repeats": [1], "at_the_highest_saddle": "Nearest to the guest are 2 Cd at 2.92 Å, 4 Cd at 3.13 to 3.35 Å and 4 Te at 3.21 to 3.26 Å."}, "r2SCAN_as_relaxed_by_sites_in_the_supercell_eV": {"64": 0.74, "128": 0.73, "64, for the larger cell's form and saddle": 0.74}, "structures": {"about": "The cells are the host's r²SCAN ones. The atoms are those within 4.5 Å of the guest, in Å from it, as r²SCAN relaxed them. The saddle needn't lie beside the lowest form.", "space_group": "F-43m (216)", "conventional_cell_ang": [[6.557, 0.0, 0.0], [0.0, 6.557, 0.0], [0.0, 0.0, 6.557]], "supercell_ang": [[0.0, 13.115, 13.115], [13.115, 0.0, 13.115], [13.115, 13.115, 0.0]], "lowest_form": ["Br 0.00 0.00 0.00", "Cd 1.62 1.61 -1.61", "Cd 1.62 -1.62 1.61", "Cd -1.62 1.62 1.62", "Cd -1.62 -1.62 -1.62", "Te -3.48 0.00 0.00", "Te 0.00 -3.48 0.00", "Te 0.00 3.48 0.01", "Te 0.00 -0.01 -3.48", "Te 0.00 0.00 3.48", "Te 3.48 0.00 0.00"], "highest_saddle": ["Br 0.00 0.00 0.00", "Cd 0.06 -2.91 0.13", "Cd 0.07 0.13 -2.92", "Cd -3.12 0.20 0.19", "Cd 3.14 0.10 0.10", "Te 1.99 -1.77 -1.78", "Te -1.85 -1.66 2.05", "Te -1.85 2.05 -1.67", "Te 1.76 1.94 1.94", "Cd -0.04 0.15 3.34", "Cd -0.04 3.35 0.15"]}, "warnings_in_any_run_including_those_set_aside": {"cutoff_below_recommended": "The cutoff of 420 eV is below the recommended 500 eV.", "barrier_in_doubt": "The path is highest at an end point, so it has no barrier, to the accuracy of force_tolerance.", "lost_moment": "An atom or the cell lost its initial magnetic moment.", "neb_end_point": "The first end point is roughly 0.004 eV above its minimum, with a residual force of 0.0312 eV/Å, so the barrier from this end point is underestimated."}, "run_times": ["a first look at one charge, with several r²SCAN relaxations side by side, in our DFT code (65 atoms): 1,638 s on 16 vCPUs (AMD EPYC).", "a stretch of the search, which is many r²SCAN relaxations and elastic bands, in our DFT code, 3 runs (65 to 129 atoms): 2,621 to 6,457 s each on 16 vCPUs (AMD EPYC).", "r²SCAN single point, in our DFT code, 2 runs (65 atoms): 122 to 134 s each on 16 vCPUs (AMD EPYC).", "r²SCAN single point, at the higher cutoff and on the finer mesh, in our DFT code, 2 runs (129 atoms): 356 to 373 s each on 16 vCPUs (AMD EPYC).", "relaxations in r²SCAN and then in HSE06, in our DFT code (65 atoms): 832 s on 16 vCPUs (AMD EPYC).", "elastic bands in r²SCAN and then in HSE06, with their ends' relaxations, in our DFT code (65 atoms): 1,672 s on 32 vCPUs (AMD EPYC).", "HSE06 single point, in our DFT code (65 atoms): 779 s on 16 vCPUs (AMD EPYC).", "r²SCAN single points that test a closed shell against spin-polarised states, in our DFT code (129 atoms): 767 s on 16 vCPUs (AMD EPYC).", "r²SCAN and HSE06 single points that test a closed shell against spin-polarised states, in our DFT code, 2 runs (65 atoms): 3,899 to 4,039 s each on 16 vCPUs (AMD EPYC)."]}